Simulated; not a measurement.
{"formula": "TmPO4", "space_group": "I4_1/amd", "property": "the elastic constants, and the bulk, shear and Young's moduli", "method": {"name": "small strains, starting from the crystal as relaxed in PBE+D3", "program": "our DFT code", "run_in": "PBE+D3", "as_run": ["Our DFT code strained the relaxed crystal, in PBE+D3."], "in_general": "The cell is strained slightly along each independent direction, its atoms are relaxed, and the elastic constants are read from the stresses, in the ground state's own method and magnetic order. The moduli are Hill's means for a dense polycrystal at 0 K. They say how a perfect crystal gives at first, and nothing of when it yields or breaks. Our DFT code, VASP or ABINIT gives the forces and stresses, and our own scripts fit the constants to them. Outside our DFT code they also relax the atoms, and they correct VASP's stress for its cutoff.", "caveats": ["Our PAW files hold the 4f electrons of Tm in the core, as those of a trivalent ion, so its 4f moments and levels are left out unless a method treats that shell by name."]}, "notes": ["Our DFT code strained the relaxed crystal, in PBE+D3."], "caution": "Some of these results are doubtful; see the notes after them.", "values": {"bulk_modulus_in_GPa": 154, "shear_modulus_in_GPa": 71, "Young's_modulus_in_GPa": 184}, "structure": {"origin_choice": 2, "cell": {"a": 6.827, "c": 5.974}, "sites": [["Tm", "4a", 0, 0.75, 0.125], ["P", "4b", 0, 0.25, 0.375], ["O", "16h", 0, 0.073, 0.2121]], "relaxed_in": "PBE+D3", "starting_structure": "a measured one from the Crystallography Open Database"}, "notes_on_the_results": {"notes": ["Elastic constants in GPa (atoms relaxed under strains of about 1%, x along a and y in the plane of a and b): C₁₁ = 290, C₁₂ = 31.2, C₁₃ = 101, C₃₃ = 374, C₄₄ = 81.4, C₆₆ = 21.2.", "A polycrystal, by Hill's mean: bulk modulus 154 GPa, shear modulus 70.6 GPa, Young's modulus 184 GPa, Poisson's ratio 0.30. The crystal is so anisotropic that the mean is only a rough guide, since Reuss's and Voigt's bounds put the shear modulus between 56.3 and 84.9 GPa."]}, "run_times": {"this_calculation": ["Our DFT code, PBE+D3 relaxation in a fixed cell for the elastic constants, 4 runs (12 atoms, 5×5×5 k-mesh): from 11 s (4 steps) to 23 s (6 steps) on 4 vCPUs (AMD EPYC), summing to 67 s."]}}